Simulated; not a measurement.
{"formula": "Rb4Au6S5", "space_group": "P-62c", "property": "band gap", "method": {"name": "HSE06, without phonons or spin–orbit coupling, but for the values that name the coupling", "program": "dft", "known_error": "In our tests on 150 semiconductors to which it gave 1 to 4 eV, HSE06 missed the measured gap by 0.3 eV on average, and was up to about 1 eV too narrow in ionic ones."}, "notes": ["The change that spin–orbit coupling makes to the gap is from HSE06 made self-consistent with it.", "HSE06's band edges weren't searched for again with the coupling, so its gap with that may really be narrower.", "In our tests on 16 gaps under 4 eV, HSE06 with the coupling was 0.2 eV narrower than measured on average, and it can be 1 eV narrower in an ionic crystal."], "caution": "The crystal's structure or ground state is in some doubt; see the notes after the results.", "structure": {"cell": {"a": 9.891, "c": 9.851}, "sites": [["Rb", "2a", 0, 0, 0], ["Rb", "6h", 0.0676, 0.4199, 0.25], ["Au", "12i", 0.1659, 0.7148, 0.5874], ["S", "4f", "1/3", "2/3", 0.0435], ["S", "6h", 0.2615, 0.2301, 0.25]], "relaxed_in": "r²SCAN+rVV10", "starting_structure": "a measured one from the Crystallography Open Database"}, "values": {"band_gap_eV": 2.44, "gap_type": "direct", "valence_top_at": "Γ", "conduction_bottom_at": "Γ", "least_direct_gap_eV": 2.44, "band_gap_with_spin_orbit_eV": 2.32, "least_direct_gap_with_spin_orbit_eV": 2.32}, "ground_state": {"method": "r²SCAN+rVV10", "program": "dft", "energy_above_hull_meV_per_atom": 0, "band_gap_eV": 1.82, "band_gap_with_spin_orbit_eV": 1.72, "magnetic_order": "none"}, "notes_on_the_results": {"notes": ["The remaining notes are on the crystal's structure and ground state.", "Learned potentials relaxed some other structures of this formula and put them higher, and DFT didn't calculate them, so one may still be lower.", "The ground state's band edges weren't searched for again with spin–orbit coupling, so its gap with that may be too wide."]}, "run_times": {"this_property": ["HSE06 single point with band energies (30 atoms, 3×3×3 k-mesh, bands at 4 k-points): 1.7 min on 32 vCPUs (AMD EPYC).", "HSE06 single point (30 atoms, 2×2×2 k-mesh): 19 s on 32 vCPUs (AMD EPYC).", "HSE06+SOC single point (30 atoms, 2×2×2 k-mesh): 96 s on 32 vCPUs (AMD EPYC).", "Together these used 1.9 vCPU-hours."]}}